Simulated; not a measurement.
{"formula": "Rb2Mg3F8", "space_group": "C2/m", "property": "band gap", "method": {"name": "HSE06, without phonons or spin–orbit coupling, but for the values that name the coupling", "program": "dft"}, "notes": ["HSE06's band edges were sought on its k-mesh, at points where the ground state's bands lie at or near their edges, and where its own levels pointed to a narrower gap. So a place that symmetry doesn't fix is usually taken from those bands, and is only rough.", "Coordinates of k are in the reciprocal axes of the conventional cell."], "structure": {"cell": {"a": 13.038, "b": 6.233, "c": 5.293, "beta": 108.43}, "sites": [["Rb", "4i", 0.2738, 0, 0.8274], ["Mg", "2a", 0, 0, 0], ["Mg", "4h", 0, 0.259, 0.5], ["F", "4i", 0.0831, 0, 0.3972], ["F", "4i", 0.4053, 0, 0.5266], ["F", "8j", 0.0834, 0.2167, 0.8777]], "relaxed_in": "r²SCAN", "starting_structure": "a calculated one from the Alexandria database"}, "values": {"band_gap_eV": 8.34, "gap_type": "indirect", "valence_top_at": "near k = (0, 0.53, 0)", "conduction_bottom_at": "Γ", "least_direct_gap_eV": 8.47, "least_direct_gap_at": "Γ", "band_gap_with_spin_orbit_eV": 8.34}, "ground_state": {"method": "r²SCAN", "program": "dft", "energy_above_hull_meV_per_atom": 64, "band_gap_eV": 7.02, "magnetic_order": "none"}, "notes_on_the_results": {"notes": ["Spin–orbit coupling doesn't change the gap in r²SCAN on this structure, and so is taken not to change HSE06's."], "on_the_method": {"known_error": "In our tests on 19 halides to which it gave over 6 eV, HSE06 was 2 eV narrower than the measured gap on average."}}, "run_times": {"this_property": ["HSE06 single point with band energies (13 atoms, 30 k-points, bands at 6 k-points): 12 s on 16 vCPUs (Intel Xeon).", "r²SCAN+SOC single point with band energies (13 atoms, 48 k-points, with a search for the band edges over many further k-points): 8 s on 16 vCPUs (AMD EPYC).", "Together these used 5.3 vCPU-minutes.", "Of these, the runs added for a study of the band edges with spin–orbit coupling (methods run: r²SCAN+SOC) used 2.1 vCPU-minutes.", "A calculation may also rest on runs that weren't added for it."]}}